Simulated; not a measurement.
{"formula": "YBiO4", "space_group": "P2/c", "property": "point defect", "of": {"defect": "O vacancy", "site": ["O", "4g", 0.2529, 0.4508, 0.9779]}, "method": {"name": "HSE06 supercell at one k-point, with the atoms held where r²SCAN left them after a search in PBEsol, and corrected for its size", "program": "VASP 6.6.1, with our DFT code for the band gap and the permittivities, and pydefect 0.10.1 for the correction", "known_error": "Seven anion vacancies' levels were 0.5 eV from measured ones on average."}, "notes": ["The remaining notes are on the crystal's structure and ground state.", "The gap in r²SCAN is typically 20 to 30% too narrow, by our tests."], "caution": "Some of these results are doubtful; see the notes after them.", "values": {"host_band_gap_eV": 2.16, "stable_charges": null, "transition_levels": [{"charges": "+2/0", "above_valence_band_eV": null, "below_conduction_band_eV": null}]}, "structure": {"cell": {"a": 5.251, "b": 5.509, "c": 5.469, "beta": 94.39}, "sites": [["Y", "2e", 0, 0.2341, 0.25], ["Bi", "2f", 0.5, 0.7147, 0.25], ["O", "4g", 0.2442, 0.0593, 0.5709], ["O", "4g", 0.2529, 0.4508, 0.9779]], "relaxed_in": "r²SCAN", "starting_structure": "a calculated one, made by putting other elements into a structure from the Materials Project or the Crystallography Open Database and relaxing it with the learned potential PET-OMat"}, "ground_state": {"method": "r²SCAN", "program": "our DFT code", "energy_above_hull_meV_per_atom": 0, "magnetic_order": "none"}, "notes_on_the_results": {"notes": ["Charges from +2 to 0 were calculated, in a supercell of 72 atoms whose images lie 9.6 Å apart. There, at one mean-value k-point, away from Γ, VASP relaxed seven defect structures with PBEsol, and then, with r²SCAN, the best at each charge that the defect held. A relaxation stops, often at its first step in the second functional, once it is predicted to gain under 4 meV more in the first or 8 meV in the second, and that gain is counted. One that runs out of steps may have up to 50 meV left. The size correction (after Kumagai and Oba) uses a static permittivity of 18 to 32 by axis. Of two sites it is on the one that is lowest at a charge of +2, by 0.30 eV in PBEsol. Its other charges were started only there, and on another site its levels may differ.", "VASP then ran HSE06 on two of the defect's structures and on the perfect cell, with the atoms held. Those are the states that were stable in r²SCAN or might become so, and the hybrid hasn't tested any other charge. The valence-band top is the perfect cell's highest level, moved by r²SCAN's step from its k-point to the true top, and the gap of 2.2 eV is HSE06's by our DFT code. These values leave out spin–orbit coupling, which widens the ground state's gap by 0.03 eV.", "As the Fermi level rises through the gap, the defect's charge seems to go from +2 to 0. (+2/0) isn't settled: at a charge of +1, the search for a trapped electron found only one that has at most a quarter of its orbital on any one atom, and whose depth this method can't give. Such a carrier can still be a small polaron that one atom shares with its neighbours. By r²SCAN or r²SCAN+rVV10, with the self-interaction taken out, most that we examined had over two thirds of their orbital on seven atoms. Whatever that state's energy, the charges +2 and 0 cross 1.63 eV above the valence-band top and 0.53 eV below the conduction-band bottom. The charge of 0 may not be stable at all, since the state at a charge of +1 may lie lower. No negative state was found to be stable in the gap.", "Counting from the valence-band top, the study from r²SCAN's energies, in the same gap, has (+2/0) unsettled at 1.69 eV. Not all of that study's levels are settled.", "At a charge of +2, its 2 nearest Bi (at first 2.08 to 2.39 Å away) move about 0.25 Å outwards, and its 2 nearest Y (at first 2.39 to 2.47 Å away) move about 0.15 Å outwards. At a charge of 0, its 2 nearest Bi (at first 2.08 to 2.39 Å away) move by up to 0.3 Å outwards and 0.2 Å inwards, and its 2 nearest Y (at first 2.39 to 2.47 Å away) move about 0.15 Å outwards.", "No run was made at a negative charge, since the search stops where PBEsol shows no level of the defect's own for more electrons, so such a state isn't ruled out."]}, "run_times": {"this_property": ["Our DFT code, r²SCAN single point (12 atoms, 60 k-points): 5 s on 4 vCPUs (Intel Xeon 6975P-C).", "Our DFT code, HSE06 single point with band energies (12 atoms, 90 k-points, bands at 1 k-point): 70 s on 16 vCPUs (AMD EPYC).", "Our DFT code, r²SCAN single point with band energies (12 atoms, 126 k-points, bands at 4 k-points): 10 s on 4 vCPUs (AMD EPYC).", "Our DFT code, r²SCAN DFPT Γ-point phonons, permittivity and Born charges with their ground state (12 atoms, 150 k-points, further k-points of its own for the field's response): 2.1 min on 16 vCPUs (AMD EPYC).", "pydefect, finite-size charge corrections, 11 runs: 2 to 3 s each on 4 vCPUs, summing to 27 s.", "Its runs, timed or not, include those on the perfect crystal, and the semilocal search for the defect's structures."]}}